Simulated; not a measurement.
{"formula": "Zr2Ni3In5", "space_group": "Cmc2_1", "property": "relaxed structure and formation energy", "method": {"name": "r²SCAN", "program": "dft", "known_error": "On alloys and other crystals with few anions or none in our tests, it missed measured formation enthalpies by 0.05 eV per atom and volumes by 1.5% on average. Its competing phases and elements may have used any of our builds. Put on one zero, their energies agreed within 0.13 meV per atom in nine of ten, but about one magnetic run in fifty ended in another state."}, "notes": ["The hull is built from a list of measured and predicted phases of these elements, in the same method. Most of those were relaxed by a learned potential and then loosely by DFT, which in a few left the potential's cell as it was.", "In our tests the cohesive energies of 22 transition metals missed by 0.4 eV per atom on average, and a compound carries its elements' errors in proportion.", "The states at the Fermi level are averaged over about 0.1 eV.", "A label such as Zr1 counts that element's sites, in the structure's order.", "The formation energy is relative to ω-Zr (lower in r²SCAN than its usual form), ferromagnetic fcc Ni and tetragonal In.", "Our list of phases has no other structure of this formula, so none was compared."], "structure": {"cell": {"a": 4.222, "b": 25.482, "c": 6.832}, "sites": [["Zr", "4a", 0, 0.0249, 0], ["Zr", "4a", 0, 0.3294, 0.0623], ["Ni", "4a", 0, 0.1074, 0.7544], ["Ni", "4a", 0, 0.275, 0.5667], ["Ni", "4a", 0, 0.4553, 0.7672], ["In", "4a", 0, 0.0954, 0.3718], ["In", "4a", 0, 0.2062, 0.8508], ["In", "4a", 0, 0.21, 0.2769], ["In", "4a", 0, 0.378, 0.5165], ["In", "4a", 0, 0.4496, 0.1622]], "relaxed_in": "r²SCAN", "before_relaxation": {"source": "a guess, made by putting other elements into a known structure and scaling its cell", "space_group": "Cmc2_1", "cell": {"a": 4.318, "b": 25.486, "c": 6.804}, "sites": [["Zr", "4a", 0, 0.0217, 0], ["Zr", "4a", 0, 0.3273, 0.0377], ["Ni", "4a", 0, 0.1082, 0.748], ["Ni", "4a", 0, 0.2742, 0.5495], ["Ni", "4a", 0, 0.4524, 0.7785], ["In", "4a", 0, 0.0978, 0.3621], ["In", "4a", 0, 0.2079, 0.84], ["In", "4a", 0, 0.2124, 0.2509], ["In", "4a", 0, 0.3753, 0.515], ["In", "4a", 0, 0.4469, 0.1684]]}}, "values": {"formation_energy_eV_per_atom": -0.313, "energy_above_hull_meV_per_atom": 66, "cohesive_energy_eV_per_atom": 4.05, "band_gap_eV": 0.0, "states_at_fermi_level_per_eV_per_atom": 0.42, "unenhanced_sommerfeld_coefficient_mJ_per_K2_per_mol_of_atoms": 0.98, "density_g_per_cm3": 8.43, "volume_Å3_per_atom": 18.38, "magnetic_order": "none", "dimensions_of_bonding": 3, "is_polar": true, "nearest_neighbours_Å": {"Ni–In": 2.53, "Zr–Ni": 2.69}, "neighbours": {"Zr1": "5 Ni (1 at 2.69, 2 at 2.84 and 2 at 3.18 Å), 8 In at 3.06 to 3.26 Å and 2 Zr at 3.64 Å", "Zr2": "4 Ni (2 at 2.96 and 2 at 3.40 Å) and 10 In at 3.03 to 3.46 Å", "Ni1": "6 In at 2.60 to 2.79 Å and 3 Zr (1 at 2.69 and 2 at 2.96 Å)", "Ni2": "7 In (3 at 2.58, 3 at 2.62 and 1 at 2.65 Å) and 2 Zr at 3.40 Å", "Ni3": "5 In at 2.53 to 2.70 Å and 4 Zr (2 at 2.84 and 2 at 3.18 Å)", "In1": "3 Ni (2 at 2.58 and 1 at 2.63 Å), 5 In (1 at 2.99, 2 at 3.12 and 2 at 3.29 Å) and 4 Zr (1 at 3.11, 2 at 3.13 and 1 at 3.19 Å)", "In2": "4 Ni (1 at 2.60 and 3 at 2.62 Å), 5 In (1 at 2.91, 2 at 3.05 and 2 at 3.21 Å) and 3 Zr (2 at 3.03 and 1 at 3.46 Å)", "In3": "3 Ni at 2.58 Å, 4 In (1 at 2.91, 1 at 2.99 and 2 at 3.05 Å) and 3 Zr (2 at 3.04 and 1 at 3.38 Å)", "In4": "4 Ni (1 at 2.61, 1 at 2.65 and 2 at 2.79 Å), 5 In (1 at 3.03, 2 at 3.21 and 2 at 3.29 Å) and 3 Zr (2 at 3.26 and 1 at 3.34 Å)", "In5": "4 Ni (1 at 2.53, 2 at 2.64 and 1 at 2.70 Å), 3 In (1 at 3.03 and 2 at 3.12 Å) and 5 Zr (2 at 3.06, 1 at 3.14 and 2 at 3.19 Å)"}, "lowest_mixture_of_other_formulas": [{"formula": "ZrNiIn", "space_group": "Pmma", "share_of_atoms": 0.4, "formation_energy_eV_per_atom": -0.497, "structure_is_from": "Alexandria"}, {"formula": "Ni2In3", "space_group": "P-3m1", "share_of_atoms": 0.333, "formation_energy_eV_per_atom": -0.223, "structure_is_from": "the Materials Project"}, {"formula": "Zr2NiIn5", "space_group": "P4_2/mnm", "share_of_atoms": 0.267, "formation_energy_eV_per_atom": -0.398, "structure_is_from": "the Materials Project"}], "energy_above_that_mixture_meV_per_atom": 66}, "notes_on_the_results": {"notes": ["DFT reaches this structure both by itself and after a learned potential has taken the relaxation's first steps. No distortion of lower symmetry was looked for, except any that an order of spins or orbitals brings, so the crystal may be unstable against one.", "No lower state came from starting with parallel or opposed spins."]}, "run_times": {"relaxation_and_ground_state": ["The learned potential PET-OMat, first guess at the structure, which DFT may not use (20 atoms): 9 s on 4 vCPUs (AMD EPYC).", "r²SCAN single point, 3 runs (20 atoms): from 50 s (120 k-points, light settings) to 91 s (36 k-points, spin-polarised) on 4 vCPUs (Intel Xeon), summing to 3.7 min.", "r²SCAN single point, 11 runs: from 17 s (20 atoms, 135 k-points, light settings) to 6.8 min (40 atoms, 96 k-points, spin-polarised, light settings) on 16 vCPUs (Intel Xeon), summing to 17 min.", "r²SCAN relaxation, 2 runs (20 atoms, 5 steps): 30 s (60 k-points) and 90 s (120 k-points) on 16 vCPUs (Intel Xeon).", "r²SCAN single point with band energies (20 atoms, 120 k-points, bands at 125 k-points): 62 s on 16 vCPUs (Intel Xeon).", "Together these used 5.5 vCPU-hours."]}}